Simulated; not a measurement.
{"material": "amorphous Si₃₉Hf₃₆Al₂₅ oxide", "nominal_atomic_percent": {"Al": 8.7, "Hf": 12.52, "O": 65.22, "Si": 13.57}, "how_its_cells_were_made": "The learned potential PET-MAD-S 1.6 cooled 6 melts of about 101 atoms (starting temperature 4000 to 4500 K) at 88 to 98 K/ps, with its pressure corrected to DFT's, to 45% of their starting temperature, and then to 300 K in a few ps. VASP, in r²SCAN+rVV10 without spin, then relaxed each glass's atoms and volume at 0 K. Springs kept the hot anions from pairing. So fast a quench leaves more disorder than a real glass has, and the composition may really crystallise or unmix.", "cells": 6, "density": {"method": "The volume that VASP's r²SCAN+rVV10 gave after the learned potential's quench.", "known_error": "It was 4% from the measured density (root mean square) in 45 oxide glasses and dense films.", "g_per_cm3": 4.98}, "thermal_conductivity": {"method": "Calculated by the harmonic theory of Allen and Feldman, in r²SCAN+rVV10 without spin, by our plane-wave PAW DFT code. That relaxed each cell's atoms again at its volume, to 0.003 eV/Å, and found its force constants by perturbation theory, at 500 eV and Γ. They were interpolated to 4×4×4 wavevectors, with the long-ranged forces of the Born charges. A mode's diffusivity sums its couplings to the others by the heat flux, and we gave that sum's delta function a Gaussian's standard deviation of 1.3 to 1.4 meV, which is four spacings of the lower half of the modes. The modes have Bose–Einstein statistics, and the structure is frozen at every temperature. Anharmonicity, the long free paths of sound waves, any electrons' heat and a film's interfaces are left out.", "known_error": "It usually reads low, and it failed its check on films. For about 55 bulk oxide glasses at room temperature, it gave a median 0.8 of the measured value, and 0.65 to 1.1 for eight in ten. About a quarter of those were measured as diffusivities, which we multiplied by our own heat capacities. For 19 oxide and nitride films the median was 0.8 too, but that range was 0.5 to 1.6, and it predicted the changes between one laboratory's films no better than assuming none. In–Zn and In–Ga–Zn oxides read 0.45 to 0.75, and no oxide of Hf or Zr could be checked. Other temperatures are nearly unchecked, and the cold values can be much lower still, as Si₃N₄'s was at 100 K.", "numerical_tests": "In tests on three to fourteen oxide cells each, other k-points, a higher cutoff or HSE06 moved the value at 300 K by under 2%. Twice the atoms moved Al₂O₃'s by 2%, and SiO₂'s by −1 ± 8%. VASP's force constants, with our own sum, agreed within 3% in two cells.", "cautions": ["Some of these results are doubtful; see the notes after them."], "at_300_k_w_per_m_k": 0.68, "its_standard_error_over_the_cells": 0.02, "by_cell_at_300_k_w_per_m_k": {"1": 0.617, "2": 0.708, "3": 0.717, "4": 0.644, "5": 0.716, "6": 0.676}, "thermal_diffusivity_at_300_k_mm2_per_s": 0.321, "by_temperature_w_per_m_k": {"100 K": 0.329, "150 K": 0.459, "200 K": 0.554, "250 K": 0.626, "300 K": 0.68, "400 K": 0.753, "500 K": 0.798, "600 K": 0.826}, "notes_on_the_results": {"cautions": ["In cell 3, some interpolated modes away from Γ are imaginary, and are left out."]}}, "minimum_thermal_conductivity": {"method": "Cahill and Pohl's formula, for comparison, with the speeds of sound from Voigt's averages of VASP's r²SCAN+rVV10 elastic constants. For those a learned potential proposed how the ions follow a strain.", "known_error": "For about 75 oxides and nitrides, the value at 300 K was a median 1.0 times the measured one, and 0.7 to 1.6 for eight in ten. Such cells' Young's moduli average about a fifth under the measured ones, so the speeds are probably a tenth low.", "longitudinal_and_transverse_speeds_km_per_s": [4.91, 2.75], "at_300_k_w_per_m_k": 0.94, "at_high_temperature_w_per_m_k": 1.0}, "thermodynamics": {"method": "Our harmonic sums over the same r²SCAN+rVV10 modes of our DFT code, at constant volume.", "known_error": "They weren't checked against measurements. They leave out anharmonicity, expansion, the glass transition and the configurational entropy.", "heat_capacity_j_per_g_k": {"100 K": 0.161, "150 K": 0.249, "200 K": 0.321, "250 K": 0.379, "300 K": 0.425, "400 K": 0.491, "500 K": 0.533, "600 K": 0.56}, "vibrational_entropy_at_300_k_j_per_k_and_mole_of_atoms": 16.5, "zero_point_energy_mev_per_atom": 87.4}, "vibrations": {"method": "Our sums over the same harmonic r²SCAN+rVV10 modes and Allen–Feldman diffusivities of our DFT code, with the cells pooled. A participation ratio is 1 where all atoms share a mode's energy equally.", "known_error": "They weren't checked against measurements. In four cells of various glasses, VASP's wavenumbers agreed within about 5 cm⁻¹ (root mean square). So small a cell describes the lowest band poorly, and overstates a localised mode's participation ratio.", "columns": ["per cent of the modes", "their mean diffusivity in mm²/s", "per cent of the conductivity at 300 K", "their mean participation ratio at Γ", "per cent of the infrared intensity at Γ, by the Born charges of every cell"], "by_wavenumber_per_cm": {"0 to 100": [7.3, 0.564, 19.2, 0.18, 0.4], "100 to 200": [14.4, 0.39, 25.2, 0.34, 2.2], "200 to 300": [14.0, 0.324, 18.9, 0.41, 4.9], "300 to 400": [12.7, 0.279, 13.2, 0.39, 9.2], "400 to 500": [11.8, 0.246, 9.4, 0.36, 11.4], "500 to 600": [9.7, 0.224, 5.9, 0.29, 11.2], "600 to 700": [6.9, 0.228, 3.5, 0.24, 10.7], "700 to 800": [5.6, 0.183, 1.8, 0.18, 8.5], "800 to 900": [4.9, 0.142, 1.0, 0.12, 10.8], "900 to 1000": [5.2, 0.144, 0.8, 0.11, 11.6], "1000 to 1100": [4.8, 0.208, 0.8, 0.12, 13.1], "1100 to 1200": [2.6, 0.212, 0.3, 0.08, 6.0]}}, "dielectric_response": {"method": "Perturbation theory in r²SCAN+rVV10 by our DFT code, on a shifted 2×2×2 mesh, with the ions' part from the harmonic modes at Γ. One soft mode can dominate that part in a cell, so these are medians over every cell.", "known_error": "These weren't themselves checked against measurements. In 356 oxide cells both constants were a median 2% above those of a method in VASP, whose static constant erred by about 25% against measured oxides. That one was 1.6 to 1.8 times too high for five of nine films with much La or Zr, and only 0.4 to 0.6 of the four highest measured constants, those of Nb₂O₅, SrTa₂O₆, LaLuO₃ and a bismuth borate.", "electronic_dielectric_constant": 3.02, "static_dielectric_constant": 8.53, "mean_born_charges_e": {"Al": 2.88, "Hf": 4.53, "O": -1.96, "Si": 3.39}}, "run_times": ["r²SCAN+rVV10 relaxation, perturbation theory with a field and Allen–Feldman sums in our DFT code, 6 runs (98 to 103 atoms): 522 to 700 s each on 16 vCPUs (AMD EPYC)."]}